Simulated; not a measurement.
{"series": "Ions by the loss of H from SnHₙF, in the gas", "what_changes": "the number of H ligands, n", "about": "These values are gathered from the members' own records, and the series may have further members that aren't given here. A pair of members is compared in the methods that have both. The methods disagree on it if two put it in opposite orders, each by more than any stated margin, and it's otherwise too close to tell if one is within that margin. Signs are counted likewise. A percentage is null where the mean size is within the margin. Agreement between methods doesn't show that they're right.", "quantities": [{"quantity": "the threshold at 0 K of dissociative attachment, with the electron on what is lost, in eV", "methods_and_checks": ["A threshold is the least energy that an electron has to bring for the parts at rest, with no barrier or resonance calculated, and a negative one means that the step gives out energy. Single points in PySCF, in a triple-zeta basis with diffuse functions (quadruple zeta for CCSD(T)), on ωB97X-D3(BJ) structures, with a shared spin–orbit shift and, unless the value is vertical, zero-point energy. A member may never have been made. Each ion has the lowest form that any start reached. Other isomers weren't searched for, and may lie lower. Thresholds of attachment aren't checked against measurements."], "members": [{"member": "e⁻ + SnHF → SnF + H⁻", "ωB97M-V": 1.78, "PBE0-D3(BJ)": 1.87, "r²SCAN-D4": 1.82, "B2GP-PLYP-D3(BJ)": 1.95, "CCSD(T)": 1.84}, {"member": "e⁻ + SnH2F → SnHF + H⁻", "ωB97M-V": 0.77, "PBE0-D3(BJ)": 0.95, "r²SCAN-D4": 0.97, "B2GP-PLYP-D3(BJ)": 0.91, "CCSD(T)": 0.77}, {"member": "e⁻ + SnH3F → SnH2F + H⁻", "ωB97M-V": 2.41, "PBE0-D3(BJ)": 2.47, "r²SCAN-D4": 2.37, "B2GP-PLYP-D3(BJ)": 2.6, "CCSD(T)": 2.49}], "agreement": {"margin": 0.05, "all methods": {"on_each_member's_sign": {"agree": 3, "disagree": 0}, "on_each_pair's_order": {"agree": 3, "disagree": 0}}, "PBE0-D3(BJ) against ωB97M-V": {"on_each_member's_sign": {"agree": 3, "disagree": 0}, "on_each_pair's_order": {"agree": 3, "disagree": 0}, "mean_difference": 0.11, "mean_absolute_difference_as_percent_of_the_mean_size": 6.7, "mean_absolute_difference_in_changes_between_members_as_percent_of_their_mean_size": 7.3}, "r²SCAN-D4 against ωB97M-V": {"on_each_member's_sign": {"agree": 3, "disagree": 0}, "on_each_pair's_order": {"agree": 3, "disagree": 0}, "mean_difference": 0.0667, "mean_absolute_difference_as_percent_of_the_mean_size": 5.6, "mean_absolute_difference_in_changes_between_members_as_percent_of_their_mean_size": 14.6}, "B2GP-PLYP-D3(BJ) against ωB97M-V": {"on_each_member's_sign": {"agree": 3, "disagree": 0}, "on_each_pair's_order": {"agree": 3, "disagree": 0}, "mean_difference": 0.167, "mean_absolute_difference_as_percent_of_the_mean_size": 10.1, "mean_absolute_difference_in_changes_between_members_as_percent_of_their_mean_size": 3.0}, "CCSD(T) against ωB97M-V": {"on_each_member's_sign": {"agree": 3, "disagree": 0}, "on_each_pair's_order": {"agree": 3, "disagree": 0}, "mean_difference": 0.0467, "mean_absolute_difference_as_percent_of_the_mean_size": 2.8, "mean_absolute_difference_in_changes_between_members_as_percent_of_their_mean_size": 4.9}}}, {"quantity": "the threshold at 0 K of dissociative ionisation, in eV", "methods_and_checks": ["A threshold is the least energy that an electron has to bring for the parts at rest, with no barrier or resonance calculated, and a negative one means that the step gives out energy. Single points in PySCF, in a triple-zeta basis with diffuse functions (quadruple zeta for CCSD(T)), on ωB97X-D3(BJ) structures, with a shared spin–orbit shift and, unless the value is vertical, zero-point energy. A member may never have been made. Each ion has the lowest form that any start reached. Other isomers weren't searched for, and may lie lower. The check that follows covers only the members that are marked as within it. On 16 measured thresholds of dissociative ionisation (of halomethanes, three hydrides and three carbonyls), ωB97M-V is off by a mean of 0.25 eV (2.1%), which passes the limit of 3% that was set beforehand, as do its trends."], "members": [{"member": "e⁻ + SnHF → SnF⁺ + H + 2 e⁻", "ωB97M-V": 9.77, "PBE0-D3(BJ)": 9.74, "r²SCAN-D4": 9.83, "B2GP-PLYP-D3(BJ)": 9.67, "CCSD(T)": 9.8}, {"member": "e⁻ + SnH2F → SnHF⁺ + H + 2 e⁻", "ωB97M-V": 10.9, "PBE0-D3(BJ)": 10.81, "r²SCAN-D4": 10.87, "B2GP-PLYP-D3(BJ)": 10.77, "CCSD(T)": 10.93}, {"member": "e⁻ + SnH3F → SnH2F⁺ + H + 2 e⁻", "ωB97M-V": 11.21, "PBE0-D3(BJ)": 11.14, "r²SCAN-D4": 11.22, "B2GP-PLYP-D3(BJ)": 11.15, "CCSD(T)": 11.26}], "agreement": {"margin": 0.05, "all methods": {"on_each_member's_sign": {"agree": 3, "disagree": 0}, "on_each_pair's_order": {"agree": 3, "disagree": 0}}, "PBE0-D3(BJ) against ωB97M-V": {"on_each_member's_sign": {"agree": 3, "disagree": 0}, "on_each_pair's_order": {"agree": 3, "disagree": 0}, "mean_difference": -0.0633, "mean_absolute_difference_as_percent_of_the_mean_size": 0.6, "mean_absolute_difference_in_changes_between_members_as_percent_of_their_mean_size": 4.2}, "r²SCAN-D4 against ωB97M-V": {"on_each_member's_sign": {"agree": 3, "disagree": 0}, "on_each_pair's_order": {"agree": 3, "disagree": 0}, "mean_difference": 0.0133, "mean_absolute_difference_as_percent_of_the_mean_size": 0.3, "mean_absolute_difference_in_changes_between_members_as_percent_of_their_mean_size": 6.3}, "B2GP-PLYP-D3(BJ) against ωB97M-V": {"on_each_member's_sign": {"agree": 3, "disagree": 0}, "on_each_pair's_order": {"agree": 3, "disagree": 0}, "mean_difference": -0.0967, "mean_absolute_difference_as_percent_of_the_mean_size": 0.9, "mean_absolute_difference_in_changes_between_members_as_percent_of_their_mean_size": 4.9}, "CCSD(T) against ωB97M-V": {"on_each_member's_sign": {"agree": 3, "disagree": 0}, "on_each_pair's_order": {"agree": 3, "disagree": 0}, "mean_difference": 0.0367, "mean_absolute_difference_as_percent_of_the_mean_size": 0.3, "mean_absolute_difference_in_changes_between_members_as_percent_of_their_mean_size": 1.4}}}, {"quantity": "the threshold at 0 K of dissociative attachment, with the electron on what remains, in eV", "methods_and_checks": ["A threshold is the least energy that an electron has to bring for the parts at rest, with no barrier or resonance calculated, and a negative one means that the step gives out energy. Single points in PySCF, in a triple-zeta basis with diffuse functions (quadruple zeta for CCSD(T)), on ωB97X-D3(BJ) structures, with a shared spin–orbit shift and, unless the value is vertical, zero-point energy. A member may never have been made. Each ion has the lowest form that any start reached. Other isomers weren't searched for, and may lie lower. Thresholds of attachment aren't checked against measurements."], "members": [{"member": "e⁻ + SnHF → SnF⁻ + H", "ωB97M-V": 1.49, "PBE0-D3(BJ)": 1.3, "r²SCAN-D4": 1.27, "B2GP-PLYP-D3(BJ)": 1.41, "CCSD(T)": 1.44}, {"member": "e⁻ + SnH2F → SnHF⁻ + H", "ωB97M-V": 0.41, "PBE0-D3(BJ)": 0.33, "r²SCAN-D4": 0.37, "B2GP-PLYP-D3(BJ)": 0.31, "CCSD(T)": 0.36}, {"member": "e⁻ + SnH3F → SnH2F⁻ + H", "ωB97M-V": 0.82, "PBE0-D3(BJ)": 0.77, "r²SCAN-D4": 0.77, "B2GP-PLYP-D3(BJ)": 0.78, "CCSD(T)": 0.83}], "agreement": {"margin": 0.05, "all methods": {"on_each_member's_sign": {"agree": 3, "disagree": 0}, "on_each_pair's_order": {"agree": 3, "disagree": 0}}, "PBE0-D3(BJ) against ωB97M-V": {"on_each_member's_sign": {"agree": 3, "disagree": 0}, "on_each_pair's_order": {"agree": 3, "disagree": 0}, "mean_difference": -0.107, "mean_absolute_difference_as_percent_of_the_mean_size": 11.8, "mean_absolute_difference_in_changes_between_members_as_percent_of_their_mean_size": 13.0}, "r²SCAN-D4 against ωB97M-V": {"on_each_member's_sign": {"agree": 3, "disagree": 0}, "on_each_pair's_order": {"agree": 3, "disagree": 0}, "mean_difference": -0.103, "mean_absolute_difference_as_percent_of_the_mean_size": 11.4, "mean_absolute_difference_in_changes_between_members_as_percent_of_their_mean_size": 16.7}, "B2GP-PLYP-D3(BJ) against ωB97M-V": {"on_each_member's_sign": {"agree": 3, "disagree": 0}, "on_each_pair's_order": {"agree": 3, "disagree": 0}, "mean_difference": -0.0733, "mean_absolute_difference_as_percent_of_the_mean_size": 8.1, "mean_absolute_difference_in_changes_between_members_as_percent_of_their_mean_size": 5.6}, "CCSD(T) against ωB97M-V": {"on_each_member's_sign": {"agree": 3, "disagree": 0}, "on_each_pair's_order": {"agree": 3, "disagree": 0}, "mean_difference": -0.03, "mean_absolute_difference_as_percent_of_the_mean_size": 4.0, "mean_absolute_difference_in_changes_between_members_as_percent_of_their_mean_size": 5.6}}}]}